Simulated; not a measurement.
{"formula": "Ba2SnTe3", "space_group": "P-3m1", "property": "phonon spectrum", "method": {"name": "harmonic phonons by finite displacements in r²SCAN+rVV10", "program": "The DFT code for the forces and phonopy 4.13 for the interpolation, with our own scripts for the force constants and sums", "known_error": "In our tests of r²SCAN on insulators without moments, the highest optical frequency at Γ, without any longitudinal shift, was typically 1.3% from the measured one (91 crystals) and the entropy at 298 K 1.2% (62), with nine in ten within about 6 and 4%, but one soft polar mode was 30% too low."}, "notes": ["The force constants are from frozen waves at 4 distinct wavevectors, on a superlattice that is at least 9 Å across.", "The LO–TO splitting is from Born charges and ε∞ found by perturbation theory with r²SCAN.", "The optical frequencies at Γ are without the shift of the longitudinal modes.", "On a superlattice under 10 Å across the displacements may be off by 5% or more, since it has few of the long waves on which they rest.", "The sums over the modes are given whether or not the crystal survives to each temperature, and leave out anharmonicity and thermal expansion.", "An instability between the calculated wavevectors could be missed, as could a weak one to a uniform strain.", "The Debye temperature is that of a Debye spectrum with the same mean frequency, and can lie far from the usual one, which rests on the sound waves.", "The dispersion's lines are in the reciprocal axes of the conventional cell, and run from Γ up to the wave that doubles the primitive cell. A point with * is interpolated, which is least sure for the lowest branches, and can make a real mode imaginary. At ζ = 0 the longitudinal modes have their shift for that direction. On a superlattice under 10 Å across, a low mode with * can be off by half or more, as one was in our test of HfVGe.", "The values leave out spin–orbit coupling.", "The remaining notes are on the crystal's structure and ground state.", "The gap in r²SCAN+rVV10 is typically 20 to 30% too narrow, by our tests.", "With spin–orbit coupling a gap in r²SCAN+rVV10 is usually too narrow, so it needn't be nearer the real one than the gap without."], "values": {"has_imaginary_modes": false, "highest_frequency_cm-1": 144, "optical_frequencies_at_gamma_cm-1": [32, 32, 62, 62, 75, 75, 79, 83, 98, 98, 99, 99, 100, 128, 130], "highest_longitudinal_frequency_at_gamma_cm-1": 144, "frequencies_at_zone_boundary_cm-1": {"A": [24, 24, 34, 34, 43, 43, 47, 47, 88, 88, 88, 88, 102, 102, 105, 115, 135, 143], "M": [25, 25, 39, 45, 62, 64, 67, 76, 80, 83, 84, 95, 96, 102, 102, 108, 116, 116], "L": [27, 35, 47, 51, 52, 55, 68, 69, 86, 86, 89, 89, 95, 101, 104, 109, 113, 119]}, "dispersion_cm-1": {"(ζ, 0, 0)": {"ζ = 0": [0, 0, 0, 32, 50, 62, 62, 75, 79, 83, 84, 98, 98, 99, 100, 128, 130, 140], "ζ = 1/8*": [20, 23, 31, 32, 50, 59, 60, 78, 80, 83, 88, 93, 98, 102, 102, 122, 123, 139], "ζ = 1/4*": [29, 35, 41, 48, 53, 56, 59, 82, 82, 84, 90, 90, 98, 103, 106, 107, 111, 132], "ζ = 3/8*": [27, 32, 42, 50, 58, 59, 71, 72, 79, 86, 92, 93, 96, 99, 103, 105, 112, 124], "ζ = 1/2": [25, 25, 39, 45, 62, 64, 67, 76, 80, 83, 84, 95, 96, 102, 102, 108, 116, 116]}, "(ζ, ζ, 0)": {"ζ = 0": [0, 0, 0, 32, 50, 62, 62, 75, 79, 83, 84, 98, 98, 99, 100, 128, 130, 140], "ζ = 1/6*": [23, 41, 46, 49, 52, 59, 67, 76, 80, 82, 90, 91, 100, 104, 106, 106, 108, 128], "ζ = 1/4*": [27, 42, 47, 52, 60, 63, 69, 74, 79, 81, 85, 93, 93, 99, 108, 109, 111, 112], "ζ = 1/3*": [39, 39, 43, 57, 57, 62, 74, 77, 80, 80, 87, 87, 94, 94, 104, 110, 111, 111], "ζ = 1/2": [25, 25, 39, 45, 62, 64, 67, 76, 80, 83, 84, 95, 96, 102, 102, 108, 116, 116]}, "(0, 0, ζ)": {"ζ = 0": [0, 0, 0, 32, 32, 62, 62, 75, 75, 79, 83, 98, 98, 99, 99, 127, 130, 144], "ζ = 1/8*": [8, 8, 11, 32, 32, 60, 60, 72, 77, 77, 89, 96, 96, 100, 100, 125, 131, 144], "ζ = 1/4*": [16, 16, 22, 32, 32, 55, 55, 63, 81, 81, 94, 94, 96, 101, 101, 121, 133, 143], "ζ = 3/8*": [22, 22, 33, 33, 33, 50, 50, 54, 85, 85, 91, 91, 101, 101, 102, 117, 134, 143], "ζ = 1/2": [24, 24, 34, 34, 43, 43, 47, 47, 88, 88, 88, 88, 102, 102, 105, 115, 135, 143]}}, "density_of_states": {"bin_width_cm-1": 10, "percent_of_modes": [0, 0, 6, 6, 8, 10, 8, 9, 12, 14, 15, 7, 2, 1, 0]}, "mean_frequency_cm-1": 78, "mean_frequency_by_element_cm-1": {"Ba": 83, "Sn": 58, "Te": 81}, "debye_temperature_of_the_mean_frequency_K": 149, "widest_gap_cm-1": 0, "zero_point_energy_meV_per_atom": 14.5, "vibrational_free_energy_meV_per_atom": {"50 K": 12, "100 K": 2, "200 K": -33, "298 K": -81, "600 K": -273, "1000 K": -587}, "vibrational_entropy_J_per_K_mol_atoms": {"50 K": 11.8, "100 K": 25.6, "200 K": 41.8, "298 K": 51.6, "600 K": 68.9, "1000 K": 81.6}, "isochoric_heat_capacity_J_per_K_mol_atoms": {"50 K": 16.6, "100 K": 22.3, "200 K": 24.2, "298 K": 24.6, "600 K": 24.9, "1000 K": 24.9}, "isochoric_specific_heat_at_298_K_J_per_g_K": 0.19, "mean_on_site_force_constant_N_per_m": {"Ba": 62, "Sn": 30, "Te": 54}, "rms_displacement_along_one_axis_at_298_K_Å": {"Ba": 0.114, "Sn": 0.193, "Te": 0.116}, "rms_displacement_along_one_axis_at_0_K_Å": {"Ba": 0.042, "Sn": 0.057, "Te": 0.043}, "rms_displacement_by_axis_at_298_K_Å": {"Ba": {"c": 0.122, "perpendicular to c": 0.11}, "Sn": {"c": 0.16, "perpendicular to c": 0.208}, "Te": {"c": 0.112, "perpendicular to c": 0.118}}}, "structure": {"cell": {"a": 4.808, "c": 11.817}, "sites": [["Ba", "2d", "1/3", "2/3", 0.3235], ["Sn", "1a", 0, 0, 0], ["Te", "1b", 0, 0, 0.5], ["Te", "2d", "1/3", "2/3", 0.8535]], "relaxed_in": "r²SCAN+rVV10", "starting_structure": "a calculated one from the Open Quantum Materials Database"}, "ground_state": {"method": "r²SCAN+rVV10", "program": "dft", "energy_above_hull_meV_per_atom": 55, "magnetic_order": "none"}, "notes_on_the_results": {"notes": ["The zone's boundary is listed only where a wave doubles the cell. The softest mode there has 77% of its kinetic energy on Sn and 18% on Te, and moves the atoms mostly perpendicular to c. Sn moves furthest.", "The spectrum has no gap wider than 6 cm⁻¹."]}, "run_times": {"this_property": ["r²SCAN+rVV10 single point (6 atoms, 192 k-points): 15 s on 4 vCPUs (Intel Xeon).", "r²SCAN+rVV10 single point, 25 runs: from 14 s (6 atoms, 192 k-points) to 51 s (12 atoms, 96 k-points) on 16 vCPUs (Intel Xeon), summing to 12 min.", "r²SCAN DFPT permittivity and Born charges with their ground state (6 atoms, 72 k-points, further k-points of its own for the field's response): 51 s on 4 vCPUs (Intel Xeon).", "phonopy, phonon spectrum and thermal properties from given force constants (6 atoms): 1 s on 4 vCPUs (AMD EPYC).", "phonopy, phonon density of states from given force constants (6 atoms): 1 s on 4 vCPUs (AMD EPYC).", "phonopy, phonon dispersion from given force constants (6 atoms): 1 s on 4 vCPUs (AMD EPYC).", "Together these used 3.3 vCPU-hours."]}}